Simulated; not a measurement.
{"material": "amorphous Ga₀.₆Nb₀.₄O₁.₉ on GaN", "family": "amorphous insulators on GaN and silicon carbide", "design": {"channel": "GaN", "host": "Ga", "guest": "Nb", "share": 0.4, "nitrogen": 0}, "what": "one periodic stack of amorphous Ga₀.₆Nb₀.₄O₁.₉ and GaN(0001), with two interfaces", "formula": "Ga144Nb16H18N120O85", "method": "Quenched from the melt with the learned potential PET-MAD, and partly relaxed in r²SCAN with the channel's inner planes held. The barriers use this stack's line-up, HSE06 edges for the channel, and dielectric-dependent PBE0 edges for the vibrating glass. The channel is two mirrored halves, whose backs are capped with hydrogen and face each other across a gap.", "check_against_measurements": {"summary": "Barriers for holes were compared with 18 photoemission values from three groups, mostly of simple oxides on GaN. A change of insulator within one group's values was 0.63 eV off, against 1.03 eV for predicting no change, but among the metal oxides alone it was hardly better than predicting no change. Barriers for electrons failed the same check (1.6 eV off, no better than no change), and oxynitrides, the interface's own dipole and the other properties are unchecked.", "properties": {"barrier for holes": {"bar": "missed, with an error in a change of 0.63 eV, where 0.5 was allowed and predicting no change gives 1.03", "least_change_taken_as_resolved": "0.65 eV"}}, "failed": {"barrier for electrons": "an error in a change of 1.63 eV, against a bar of 0.50 and 1.60 for predicting no change"}}, "known_limit": "Against 12 measured cases on GaN and SiC, ten of this method's conduction edges were within about 0.8 eV, as often high as low. MgO's was about 3 eV too low, and that of an oxide of Al and Ti 1.5 eV too high. So a change in the barrier for electrons between insulators was no better than predicting none.", "caveats": ["By our own rule, a cell is partly crystallised if its cations' strongest Bragg peak is over half a perfect crystal's. Glassy ones have 0.15 to 0.4 of it, and some lie between.", "The hybrid's gaps of these glasses can miss those of real films by about 2 eV either way. Silica's is 9.9 eV against a measured 8.9 (Afanas'ev and Stesmans, 2000), and MgO's barriers on GaN are 2.3 eV for holes and 0.1 for electrons, against a measured 1.2 and 2.8 (Supardan and colleagues, 2019)."], "against_photoemission": "This very pair wasn't compared. In the check's Ga₂O₃ on GaN, the insulator's conduction edge over the channel's valence edge is 0.38 eV below one group's measured value, and the barrier for holes is within 0.1 eV of one group's measured value. This design may miss by another amount.", "quench_ps": 14.1, "partly_crystallised": false, "strongest_bragg_peak_of_the_cations": 0.176, "barriers_ev": {"electrons": 1.293, "holes": 1.227}, "r2scan_gap_at_one_k_point_ev": 2.207, "largest_force_left_ev_angstrom": 0.042, "structure_from_learned_potential": {"lattice_angstrom": [[9.567, 5.524, 0.0], [-9.567, 5.524, 0.0], [0.0, 0.0, 46.548]], "sites_fractional": [["Ga", 0.9938, 0.504, 0.6052], ["Ga", 0.1569, 0.8321, 0.6036], ["Ga", 0.9969, 0.0068, 0.6039], ["Ga", 0.161, 0.3377, 0.602], ["Ga", 0.3323, 0.666, 0.6021], ["Ga", 0.3287, 0.1664, 0.6024], ["Ga", 0.4978, 0.4994, 0.603], ["Ga", 0.6634, 0.8326, 0.6011], ["Ga", 0.5006, 0.9998, 0.6004], ["Ga", 0.6649, 0.3328, 0.6034], ["Ga", 0.8268, 0.6661, 0.6], ["Ga", 0.8294, 0.1681, 0.6007], ["N", 0.1629, 0.6675, 0.5908], ["N", 0.3282, 0.9976, 0.5905], ["N", 0.1651, 0.1707, 0.589], ["N", 0.332, 0.4992, 0.5891], ["N", 0.4969, 0.8317, 0.5872], ["N", 0.4975, 0.3313, 0.5897], ["N", 0.6599, 0.6649, 0.5877], ["N", 0.8301, 0.0005, 0.5888], ["N", 0.6635, 0.1693, 0.588], ["N", 0.8284, 0.4985, 0.5886], ["N", 0.9948, 0.8383, 0.5888], ["N", 0.995, 0.3398, 0.5884], ["Ga", 0.1656, 0.6662, 0.5478], ["Ga", 0.3323, 0.9993, 0.5473], ["Ga", 0.1663, 0.1673, 0.5471], ["Ga", 0.3335, 0.4999, 0.5471], ["Ga", 0.4997, 0.8327, 0.5462], ["Ga", 0.5003, 0.3334, 0.5473], ["Ga", 0.6654, 0.6662, 0.5464], ["Ga", 0.8334, 0.9998, 0.5469], ["Ga", 0.6667, 0.1676, 0.5465], ["Ga", 0.8331, 0.4989, 0.5469], ["Ga", 0.9995, 0.8347, 0.547], ["Ga", 0.9995, 0.335, 0.547], ["N", 0.0, 0.5, 0.5332], ["N", 0.1667, 0.8333, 0.5332], ["N", 0.0, 0.0, 0.5332], ["N", 0.1667, 0.3333, 0.5332], ["N", 0.3333, 0.6667, 0.5332], ["N", 0.3333, 0.1667, 0.5332], ["N", 0.5, 0.5, 0.5332], ["N", 0.6667, 0.8333, 0.5332], ["N", 0.5, 0.0, 0.5332], ["N", 0.6667, 0.3333, 0.5332], ["N", 0.8333, 0.6667, 0.5332], ["N", 0.8333, 0.1667, 0.5332], ["Ga", 0.0, 0.5, 0.4912], ["Ga", 0.1667, 0.8333, 0.4912], ["Ga", 0.0, 0.0, 0.4912], ["Ga", 0.1667, 0.3333, 0.4912], ["Ga", 0.3333, 0.6667, 0.4912], ["Ga", 0.3333, 0.1667, 0.4912], ["Ga", 0.5, 0.5, 0.4912], ["Ga", 0.6667, 0.8333, 0.4912], ["Ga", 0.5, 0.0, 0.4912], ["Ga", 0.6667, 0.3333, 0.4912], ["Ga", 0.8333, 0.6667, 0.4912], ["Ga", 0.8333, 0.1667, 0.4912], ["N", 0.1667, 0.6667, 0.4774], ["N", 0.3333, 1.0, 0.4774], ["N", 0.1667, 0.1667, 0.4774], ["N", 0.3333, 0.5, 0.4774], ["N", 0.5, 0.8333, 0.4774], ["N", 0.5, 0.3333, 0.4774], ["N", 0.6667, 0.6667, 0.4774], ["N", 0.8333, 1.0, 0.4774], ["N", 0.6667, 0.1667, 0.4774], ["N", 0.8333, 0.5, 0.4774], ["N", 0.0, 0.8333, 0.4774], ["N", 1.0, 0.3333, 0.4774], ["Ga", 0.1667, 0.6667, 0.4354], ["Ga", 0.3333, 1.0, 0.4354], ["Ga", 0.1667, 0.1667, 0.4354], ["Ga", 0.3333, 0.5, 0.4354], ["Ga", 0.5, 0.8333, 0.4354], ["Ga", 0.5, 0.3333, 0.4354], ["Ga", 0.6667, 0.6667, 0.4354], ["Ga", 0.8333, 1.0, 0.4354], ["Ga", 0.6667, 0.1667, 0.4354], ["Ga", 0.8333, 0.5, 0.4354], ["Ga", 0.0, 0.8333, 0.4354], ["Ga", 1.0, 0.3333, 0.4354], ["N", 0.0, 0.5, 0.4216], ["N", 0.1667, 0.8333, 0.4216], ["N", 0.0, 0.0, 0.4216], ["N", 0.1667, 0.3333, 0.4216], ["N", 0.3333, 0.6667, 0.4216], ["N", 0.3333, 0.1667, 0.4216], ["N", 0.5, 0.5, 0.4216], ["N", 0.6667, 0.8333, 0.4216], ["N", 0.5, 0.0, 0.4216], ["N", 0.6667, 0.3333, 0.4216], ["N", 0.8333, 0.6667, 0.4216], ["N", 0.8333, 0.1667, 0.4216], ["Ga", 0.0, 0.5, 0.3796], ["Ga", 0.1667, 0.8333, 0.3796], ["Ga", 0.0, 0.0, 0.3796], ["Ga", 0.1667, 0.3333, 0.3796], ["Ga", 0.3333, 0.6667, 0.3796], ["Ga", 0.3333, 0.1667, 0.3796], ["Ga", 0.5, 0.5, 0.3796], ["Ga", 0.6667, 0.8333, 0.3796], ["Ga", 0.5, 0.0, 0.3796], ["Ga", 0.6667, 0.3333, 0.3796], ["Ga", 0.8333, 0.6667, 0.3796], ["Ga", 0.8333, 0.1667, 0.3796], ["N", 0.1667, 0.6667, 0.3658], ["N", 0.3333, 1.0, 0.3658], ["N", 0.1667, 0.1667, 0.3658], ["N", 0.3333, 0.5, 0.3658], ["N", 0.5, 0.8333, 0.3658], ["N", 0.5, 0.3333, 0.3658], ["N", 0.6667, 0.6667, 0.3658], ["N", 0.8333, 1.0, 0.3658], ["N", 0.6667, 0.1667, 0.3658], ["N", 0.8333, 0.5, 0.3658], ["N", 0.0, 0.8333, 0.3658], ["N", 1.0, 0.3333, 0.3658], ["H", 0.3333, 1.0, 0.3439], ["H", 0.1667, 0.1667, 0.3439], ["H", 0.3333, 0.5, 0.3439], ["H", 0.5, 0.8333, 0.3439], ["H", 0.6667, 0.6667, 0.3439], ["H", 0.6667, 0.1667, 0.3439], ["H", 0.8333, 0.5, 0.3439], ["H", 0.0, 0.8333, 0.3439], ["H", 1.0, 0.3333, 0.3439], ["Ga", 0.9968, 0.4954, 0.0004], ["Ga", 0.1681, 0.8309, 0.0016], ["Ga", 0.008, 0.0008, 0.0018], ["Ga", 0.1643, 0.3316, 0.0011], ["Ga", 0.3331, 0.6622, 0.9993], ["Ga", 0.3345, 0.1626, 0.0019], ["Ga", 0.4987, 0.4974, 0.9988], ["Ga", 0.6695, 0.8358, 0.9986], ["Ga", 0.4976, 0.9979, 0.9993], ["Ga", 0.6652, 0.3349, 0.999], ["Ga", 0.838, 0.6722, 0.9997], ["Ga", 0.8309, 0.1652, 0.9993], ["N", 0.1654, 0.6603, 0.0138], ["N", 0.3342, 0.997, 0.0149], ["N", 0.1711, 0.1691, 0.0147], ["N", 0.3336, 0.4978, 0.0136], ["N", 0.5013, 0.831, 0.0129], ["N", 0.4996, 0.3339, 0.0142], ["N", 0.6651, 0.6665, 0.0121], ["N", 0.836, 0.9999, 0.0132], ["N", 0.6643, 0.1667, 0.013], ["N", 0.8319, 0.5022, 0.0131], ["N", 0.0047, 0.8335, 0.0152], ["N", 0.9966, 0.3288, 0.0143], ["Ga", 0.1666, 0.6653, 0.0556], ["Ga", 0.3338, 0.9996, 0.0563], ["Ga", 0.1674, 0.1673, 0.0563], ["Ga", 0.3338, 0.5, 0.0555], ["Ga", 0.5004, 0.833, 0.0552], ["Ga", 0.5003, 0.3339, 0.0557], ["Ga", 0.666, 0.6666, 0.0549], ["Ga", 0.8333, 0.0001, 0.0554], ["Ga", 0.6662, 0.1668, 0.0552], ["Ga", 0.8328, 0.5003, 0.0553], ["Ga", 0.0006, 0.833, 0.0564], ["Ga", 0.9992, 0.3326, 0.0559], ["N", 0.0, 0.5, 0.0695], ["N", 0.1667, 0.8333, 0.0695], ["N", 0.0, 0.0, 0.0695], ["N", 0.1667, 0.3333, 0.0695], ["N", 0.3333, 0.6667, 0.0695], ["N", 0.3333, 0.1667, 0.0695], ["N", 0.5, 0.5, 0.0695], ["N", 0.6667, 0.8333, 0.0695], ["N", 0.5, 0.0, 0.0695], ["N", 0.6667, 0.3333, 0.0695], ["N", 0.8333, 0.6667, 0.0695], ["N", 0.8333, 0.1667, 0.0695], ["Ga", 0.0, 0.5, 0.1116], ["Ga", 0.1667, 0.8333, 0.1116], ["Ga", 0.0, 0.0, 0.1116], ["Ga", 0.1667, 0.3333, 0.1116], ["Ga", 0.3333, 0.6667, 0.1116], ["Ga", 0.3333, 0.1667, 0.1116], ["Ga", 0.5, 0.5, 0.1116], ["Ga", 0.6667, 0.8333, 0.1116], ["Ga", 0.5, 0.0, 0.1116], ["Ga", 0.6667, 0.3333, 0.1116], ["Ga", 0.8333, 0.6667, 0.1116], ["Ga", 0.8333, 0.1667, 0.1116], ["N", 0.1667, 0.6667, 0.1253], ["N", 0.3333, 1.0, 0.1253], ["N", 0.1667, 0.1667, 0.1253], ["N", 0.3333, 0.5, 0.1253], ["N", 0.5, 0.8333, 0.1253], ["N", 0.5, 0.3333, 0.1253], ["N", 0.6667, 0.6667, 0.1253], ["N", 0.8333, 1.0, 0.1253], ["N", 0.6667, 0.1667, 0.1253], ["N", 0.8333, 0.5, 0.1253], ["N", 0.0, 0.8333, 0.1253], ["N", 1.0, 0.3333, 0.1253], ["Ga", 0.1667, 0.6667, 0.1674], ["Ga", 0.3333, 1.0, 0.1674], ["Ga", 0.1667, 0.1667, 0.1674], ["Ga", 0.3333, 0.5, 0.1674], ["Ga", 0.5, 0.8333, 0.1674], ["Ga", 0.5, 0.3333, 0.1674], ["Ga", 0.6667, 0.6667, 0.1674], ["Ga", 0.8333, 1.0, 0.1674], ["Ga", 0.6667, 0.1667, 0.1674], ["Ga", 0.8333, 0.5, 0.1674], ["Ga", 0.0, 0.8333, 0.1674], ["Ga", 1.0, 0.3333, 0.1674], ["N", 0.0, 0.5, 0.1811], ["N", 0.1667, 0.8333, 0.1811], ["N", 0.0, 0.0, 0.1811], ["N", 0.1667, 0.3333, 0.1811], ["N", 0.3333, 0.6667, 0.1811], ["N", 0.3333, 0.1667, 0.1811], ["N", 0.5, 0.5, 0.1811], ["N", 0.6667, 0.8333, 0.1811], ["N", 0.5, 0.0, 0.1811], ["N", 0.6667, 0.3333, 0.1811], ["N", 0.8333, 0.6667, 0.1811], ["N", 0.8333, 0.1667, 0.1811], ["Ga", 0.0, 0.5, 0.2232], ["Ga", 0.1667, 0.8333, 0.2232], ["Ga", 0.0, 0.0, 0.2232], ["Ga", 0.1667, 0.3333, 0.2232], ["Ga", 0.3333, 0.6667, 0.2232], ["Ga", 0.3333, 0.1667, 0.2232], ["Ga", 0.5, 0.5, 0.2232], ["Ga", 0.6667, 0.8333, 0.2232], ["Ga", 0.5, 0.0, 0.2232], ["Ga", 0.6667, 0.3333, 0.2232], ["Ga", 0.8333, 0.6667, 0.2232], ["Ga", 0.8333, 0.1667, 0.2232], ["N", 0.1667, 0.6667, 0.2369], ["N", 0.3333, 1.0, 0.2369], ["N", 0.1667, 0.1667, 0.2369], ["N", 0.3333, 0.5, 0.2369], ["N", 0.5, 0.8333, 0.2369], ["N", 0.5, 0.3333, 0.2369], ["N", 0.6667, 0.6667, 0.2369], ["N", 0.8333, 1.0, 0.2369], ["N", 0.6667, 0.1667, 0.2369], ["N", 0.8333, 0.5, 0.2369], ["N", 0.0, 0.8333, 0.2369], ["N", 1.0, 0.3333, 0.2369], ["H", 0.3333, 1.0, 0.2588], ["H", 0.1667, 0.1667, 0.2588], ["H", 0.3333, 0.5, 0.2588], ["H", 0.5, 0.8333, 0.2588], ["H", 0.6667, 0.6667, 0.2588], ["H", 0.6667, 0.1667, 0.2588], ["H", 0.8333, 0.5, 0.2588], ["H", 0.0, 0.8333, 0.2588], ["H", 1.0, 0.3333, 0.2588], ["O", 0.551, 0.9899, 0.6378], ["O", 0.0802, 0.7029, 0.6976], ["O", 0.9054, 0.3322, 0.8027], ["O", 0.7105, 0.6263, 0.7949], ["O", 0.1694, 0.6502, 0.9159], ["Ga", 0.6618, 0.6661, 0.6605], ["O", 0.8333, 0.7668, 0.6835], ["O", 0.9584, 0.5322, 0.6442], ["O", 0.1954, 0.8167, 0.9632], ["O", 0.3472, 0.7319, 0.7217], ["O", 0.8448, 0.1827, 0.6397], ["Ga", 0.7643, 0.7466, 0.8683], ["O", 0.0189, 0.0613, 0.6425], ["O", 0.8662, 0.6959, 0.7426], ["Ga", 0.819, 0.3875, 0.6676], ["O", 0.7366, 0.8631, 0.7328], ["Nb", 0.9598, 0.7009, 0.6675], ["Ga", 0.7117, 0.2556, 0.8167], ["Ga", 0.3167, 0.4737, 0.9407], ["O", 0.7878, 0.592, 0.8576], ["Ga", 0.5078, 0.2104, 0.7267], ["O", 0.7155, 0.8719, 0.7917], ["O", 0.5916, 0.7157, 0.862], ["O", 0.4741, 0.4726, 0.9581], ["O", 0.4479, 0.7058, 0.7702], ["O", 0.4842, 0.9631, 0.9603], ["O", 0.9703, 0.5969, 0.816], ["O", 0.3748, 0.4137, 0.7921], ["Ga", 0.7921, 0.5591, 0.8184], ["Nb", 0.4983, 0.8366, 0.6602], ["O", 0.3671, 0.6766, 0.6408], ["O", 0.6537, 0.8115, 0.641], ["Nb", 0.3044, 0.7951, 0.9365], ["Ga", 0.1496, 0.5077, 0.8914], ["O", 0.2905, 0.2894, 0.9236], ["O", 0.859, 0.7386, 0.963], ["Nb", 0.8718, 0.3244, 0.9326], ["O", 0.9931, 0.9838, 0.7435], ["O", 0.243, 0.1985, 0.7422], ["Ga", 0.0689, 0.1629, 0.7617], ["O", 0.3485, 0.0401, 0.711], ["O", 0.8013, 0.6502, 0.6389], ["O", 0.5204, 0.49, 0.643], ["Nb", 0.861, 0.8744, 0.9383], ["Nb", 0.0644, 0.4938, 0.82], ["O", 0.7024, 0.8763, 0.9569], ["O", 0.8625, 0.1567, 0.7497], ["O", 0.5149, 0.255, 0.904], ["O", 0.326, 0.5363, 0.9017], ["O", 0.3555, 0.5024, 0.731], ["Nb", 0.5666, 0.8999, 0.7883], ["Ga", 0.17, 0.0955, 0.6651], ["Ga", 0.6363, 0.9941, 0.9381], ["Ga", 0.4979, 0.3267, 0.6596], ["O", 0.7019, 0.1427, 0.9116], ["Nb", 0.0716, 0.99, 0.8298], ["O", 0.3511, 0.1463, 0.9623], ["O", 0.9103, 0.9007, 0.851], ["O", 0.8015, 0.1566, 0.9597], ["Ga", 0.8554, 0.483, 0.8731], ["O", 0.5778, 0.9616, 0.7505], ["O", 0.1914, 0.163, 0.8469], ["Ga", 0.8962, 0.9217, 0.7067], ["O", 0.9539, 0.4491, 0.9624], ["O", 0.5846, 0.9014, 0.6977], ["Ga", 0.7965, 0.5118, 0.7311], ["O", 0.1173, 0.3501, 0.7595], ["O", 0.1543, 0.3333, 0.9613], ["O", 0.3304, 0.7379, 0.8639], ["Ga", 0.9471, 0.3446, 0.7618], ["Ga", 0.6104, 0.1858, 0.8839], ["Ga", 0.2998, 0.5125, 0.7699], ["O", 0.3016, 0.9241, 0.9061], ["O", 0.3313, 0.6431, 0.9592], ["Nb", 0.3186, 0.9666, 0.7806], ["O", 0.818, 0.4298, 0.91], ["Nb", 0.9936, 0.2338, 0.6652], ["O", 0.9566, 0.0486, 0.9174], ["O", 0.7402, 0.3032, 0.8561], ["O", 0.1946, 0.8726, 0.7488], ["Nb", 0.7229, 0.0662, 0.7212], ["O", 0.6573, 0.1864, 0.7121], ["O", 0.4833, 0.0523, 0.8591], ["O", 0.6342, 0.3377, 0.96], ["O", 0.5361, 0.6547, 0.6894], ["O", 0.6525, 0.3155, 0.6449], ["O", 0.1584, 0.8881, 0.8485], ["O", 0.0957, 0.8209, 0.6419], ["O", 0.3376, 0.8586, 0.6718], ["Nb", 0.5266, 0.709, 0.7276], ["O", 0.6459, 0.0775, 0.8061], ["Nb", 0.2679, 0.8286, 0.7083], ["O", 0.0742, 0.1471, 0.8006], ["Ga", 0.4634, 0.7113, 0.8855], ["O", 0.1691, 0.4138, 0.8374], ["O", 0.8681, 0.067, 0.6942], ["Ga", 0.2248, 0.3007, 0.8201], ["O", 0.334, 0.1738, 0.6434], ["O", 0.168, 0.2411, 0.6867], ["O", 0.0356, 0.5207, 0.8637], ["O", 0.9315, 0.3339, 0.6865], ["O", 0.7998, 0.5136, 0.6903], ["Ga", 0.112, 0.1739, 0.9376], ["Ga", 0.5615, 0.4605, 0.7775], ["O", 0.0861, 0.958, 0.693], ["Nb", 0.4661, 0.294, 0.9392], ["O", 0.4552, 0.3118, 0.6979], ["Ga", 0.3103, 0.338, 0.7136], ["O", 0.186, 0.5693, 0.7904], ["O", 0.0224, 0.3454, 0.9113], ["O", 0.605, 0.623, 0.7496], ["O", 0.1309, 0.3586, 0.64], ["O", 0.4578, 0.1219, 0.7634], ["O", 0.6138, 0.3892, 0.7455], ["O", 0.0402, 0.0149, 0.9629], ["O", 0.496, 0.8385, 0.915], ["O", 0.9604, 0.8652, 0.7952], ["Ga", 0.1765, 0.0176, 0.7292], ["O", 0.6556, 0.3804, 0.8058], ["Nb", 0.3131, 0.8969, 0.8673], ["Nb", 0.8165, 0.7921, 0.7684], ["O", 0.8013, 0.7622, 0.9067], ["O", 0.2392, 0.0397, 0.802], ["O", 0.3806, 0.8692, 0.8035], ["O", 0.9189, 0.4681, 0.7451]]}, "structure_after_r2scan": {"lattice_angstrom": [[9.567, 5.524, 0.0], [-9.567, 5.524, 0.0], [0.0, 0.0, 46.548]], "sites_fractional": [["Ga", 0.9967, 0.5015, 0.604], ["Ga", 0.1588, 0.8298, 0.6037], ["Ga", 0.0002, 0.0071, 0.6042], ["Ga", 0.1645, 0.3371, 0.6017], ["Ga", 0.3355, 0.6661, 0.6025], ["Ga", 0.3319, 0.1666, 0.6022], ["Ga", 0.5007, 0.4995, 0.6034], ["Ga", 0.6663, 0.8323, 0.6019], ["Ga", 0.5035, 0.0001, 0.6004], ["Ga", 0.6666, 0.3331, 0.603], ["Ga", 0.8296, 0.6656, 0.6001], ["Ga", 0.8311, 0.1711, 0.6035], ["N", 0.166, 0.6665, 0.5904], ["N", 0.3303, 0.9967, 0.5906], ["N", 0.1678, 0.1699, 0.5889], ["N", 0.3351, 0.4996, 0.5891], ["N", 0.5002, 0.8321, 0.5874], ["N", 0.4995, 0.3319, 0.5894], ["N", 0.6627, 0.6653, 0.5879], ["N", 0.8326, 0.0037, 0.5902], ["N", 0.6668, 0.1695, 0.5882], ["N", 0.8312, 0.4984, 0.5883], ["N", 0.9974, 0.8385, 0.5891], ["N", 0.9973, 0.3371, 0.5886], ["Ga", 0.1663, 0.6662, 0.5477], ["Ga", 0.3326, 0.9992, 0.5474], ["Ga", 0.1665, 0.1671, 0.5471], ["Ga", 0.334, 0.5, 0.5472], ["Ga", 0.5001, 0.8327, 0.5464], ["Ga", 0.5005, 0.3336, 0.5472], ["Ga", 0.6656, 0.6663, 0.5466], ["Ga", 0.8335, 0.0009, 0.5476], ["Ga", 0.6676, 0.1678, 0.5467], ["Ga", 0.8332, 0.4991, 0.5468], ["Ga", 0.9998, 0.8348, 0.5472], ["Ga", 0.9993, 0.3341, 0.5471], ["N", 0.0, 0.5, 0.5332], ["N", 0.1667, 0.8333, 0.5332], ["N", 0.0, 0.0, 0.5332], ["N", 0.1667, 0.3333, 0.5332], ["N", 0.3333, 0.6667, 0.5332], ["N", 0.3333, 0.1667, 0.5332], ["N", 0.5, 0.5, 0.5332], ["N", 0.6667, 0.8333, 0.5332], ["N", 0.5, 0.0, 0.5332], ["N", 0.6667, 0.3333, 0.5332], ["N", 0.8333, 0.6667, 0.5332], ["N", 0.8333, 0.1667, 0.5332], ["Ga", 0.0, 0.5, 0.4912], ["Ga", 0.1667, 0.8333, 0.4912], ["Ga", 0.0, 0.0, 0.4912], ["Ga", 0.1667, 0.3333, 0.4912], ["Ga", 0.3333, 0.6667, 0.4912], ["Ga", 0.3333, 0.1667, 0.4912], ["Ga", 0.5, 0.5, 0.4912], ["Ga", 0.6667, 0.8333, 0.4912], ["Ga", 0.5, 0.0, 0.4912], ["Ga", 0.6667, 0.3333, 0.4912], ["Ga", 0.8333, 0.6667, 0.4912], ["Ga", 0.8333, 0.1667, 0.4912], ["N", 0.1667, 0.6667, 0.4774], ["N", 0.3333, 1.0, 0.4774], ["N", 0.1667, 0.1667, 0.4774], ["N", 0.3333, 0.5, 0.4774], ["N", 0.5, 0.8333, 0.4774], ["N", 0.5, 0.3333, 0.4774], ["N", 0.6667, 0.6667, 0.4774], ["N", 0.8333, 1.0, 0.4774], ["N", 0.6667, 0.1667, 0.4774], ["N", 0.8333, 0.5, 0.4774], ["N", 0.0, 0.8333, 0.4774], ["N", 1.0, 0.3333, 0.4774], ["Ga", 0.1667, 0.6667, 0.4354], ["Ga", 0.3333, 1.0, 0.4354], ["Ga", 0.1667, 0.1667, 0.4354], ["Ga", 0.3333, 0.5, 0.4354], ["Ga", 0.5, 0.8333, 0.4354], ["Ga", 0.5, 0.3333, 0.4354], ["Ga", 0.6667, 0.6667, 0.4354], ["Ga", 0.8333, 1.0, 0.4354], ["Ga", 0.6667, 0.1667, 0.4354], ["Ga", 0.8333, 0.5, 0.4354], ["Ga", 0.0, 0.8333, 0.4354], ["Ga", 1.0, 0.3333, 0.4354], ["N", 0.0, 0.5, 0.4216], ["N", 0.1667, 0.8333, 0.4216], ["N", 0.0, 0.0, 0.4216], ["N", 0.1667, 0.3333, 0.4216], ["N", 0.3333, 0.6667, 0.4216], ["N", 0.3333, 0.1667, 0.4216], ["N", 0.5, 0.5, 0.4216], ["N", 0.6667, 0.8333, 0.4216], ["N", 0.5, 0.0, 0.4216], ["N", 0.6667, 0.3333, 0.4216], ["N", 0.8333, 0.6667, 0.4216], ["N", 0.8333, 0.1667, 0.4216], ["Ga", 0.0, 0.5, 0.3796], ["Ga", 0.1667, 0.8333, 0.3796], ["Ga", 0.0, 0.0, 0.3796], ["Ga", 0.1667, 0.3333, 0.3796], ["Ga", 0.3333, 0.6667, 0.3796], ["Ga", 0.3333, 0.1667, 0.3796], ["Ga", 0.5, 0.5, 0.3796], ["Ga", 0.6667, 0.8333, 0.3796], ["Ga", 0.5, 0.0, 0.3796], ["Ga", 0.6667, 0.3333, 0.3796], ["Ga", 0.8333, 0.6667, 0.3796], ["Ga", 0.8333, 0.1667, 0.3796], ["N", 0.1667, 0.6667, 0.3658], ["N", 0.3333, 1.0, 0.3658], ["N", 0.1667, 0.1667, 0.3658], ["N", 0.3333, 0.5, 0.3658], ["N", 0.5, 0.8333, 0.3658], ["N", 0.5, 0.3333, 0.3658], ["N", 0.6667, 0.6667, 0.3658], ["N", 0.8333, 1.0, 0.3658], ["N", 0.6667, 0.1667, 0.3658], ["N", 0.8333, 0.5, 0.3658], ["N", 0.0, 0.8333, 0.3658], ["N", 1.0, 0.3333, 0.3658], ["H", 0.3333, 1.0, 0.3439], ["H", 0.1667, 0.1667, 0.3439], ["H", 0.3333, 0.5, 0.3439], ["H", 0.5, 0.8333, 0.3439], ["H", 0.6667, 0.6667, 0.3439], ["H", 0.6667, 0.1667, 0.3439], ["H", 0.8333, 0.5, 0.3439], ["H", 0.0, 0.8333, 0.3439], ["H", 1.0, 0.3333, 0.3439], ["Ga", 0.9971, 0.4959, 0.0004], ["Ga", 0.1694, 0.8315, 0.0015], ["Ga", 0.0085, 0.0015, 0.0017], ["Ga", 0.1655, 0.3322, 0.0013], ["Ga", 0.3342, 0.6628, 0.9995], ["Ga", 0.3353, 0.163, 0.0017], ["Ga", 0.4999, 0.4975, 0.9991], ["Ga", 0.6706, 0.8366, 0.9985], ["Ga", 0.4985, 0.9982, 0.9993], ["Ga", 0.6657, 0.3353, 0.999], ["Ga", 0.8389, 0.6732, 0.9998], ["Ga", 0.8319, 0.166, 0.9996], ["N", 0.1663, 0.6608, 0.0137], ["N", 0.3353, 0.9975, 0.0148], ["N", 0.172, 0.1694, 0.0148], ["N", 0.3349, 0.4986, 0.0137], ["N", 0.5023, 0.8316, 0.0129], ["N", 0.5003, 0.334, 0.0143], ["N", 0.6661, 0.6674, 0.0122], ["N", 0.8368, 0.0006, 0.0133], ["N", 0.6649, 0.1671, 0.0131], ["N", 0.8325, 0.5028, 0.0131], ["N", 0.0062, 0.8346, 0.0152], ["N", 0.9976, 0.3298, 0.0144], ["Ga", 0.1667, 0.6655, 0.0556], ["Ga", 0.334, 0.9997, 0.0562], ["Ga", 0.1677, 0.1673, 0.0562], ["Ga", 0.334, 0.5001, 0.0556], ["Ga", 0.5005, 0.8331, 0.0551], ["Ga", 0.5004, 0.3339, 0.0557], ["Ga", 0.6662, 0.6669, 0.0549], ["Ga", 0.8335, 0.0002, 0.0554], ["Ga", 0.6661, 0.1668, 0.0552], ["Ga", 0.8329, 0.5004, 0.0553], ["Ga", 0.0009, 0.8333, 0.0563], ["Ga", 0.9993, 0.3326, 0.0559], ["N", 0.0, 0.5, 0.0695], ["N", 0.1667, 0.8333, 0.0695], ["N", 0.0, 0.0, 0.0695], ["N", 0.1667, 0.3333, 0.0695], ["N", 0.3333, 0.6667, 0.0695], ["N", 0.3333, 0.1667, 0.0695], ["N", 0.5, 0.5, 0.0695], ["N", 0.6667, 0.8333, 0.0695], ["N", 0.5, 0.0, 0.0695], ["N", 0.6667, 0.3333, 0.0695], ["N", 0.8333, 0.6667, 0.0695], ["N", 0.8333, 0.1667, 0.0695], ["Ga", 0.0, 0.5, 0.1116], ["Ga", 0.1667, 0.8333, 0.1116], ["Ga", 0.0, 0.0, 0.1116], ["Ga", 0.1667, 0.3333, 0.1116], ["Ga", 0.3333, 0.6667, 0.1116], ["Ga", 0.3333, 0.1667, 0.1116], ["Ga", 0.5, 0.5, 0.1116], ["Ga", 0.6667, 0.8333, 0.1116], ["Ga", 0.5, 0.0, 0.1116], ["Ga", 0.6667, 0.3333, 0.1116], ["Ga", 0.8333, 0.6667, 0.1116], ["Ga", 0.8333, 0.1667, 0.1116], ["N", 0.1667, 0.6667, 0.1253], ["N", 0.3333, 1.0, 0.1253], ["N", 0.1667, 0.1667, 0.1253], ["N", 0.3333, 0.5, 0.1253], ["N", 0.5, 0.8333, 0.1253], ["N", 0.5, 0.3333, 0.1253], ["N", 0.6667, 0.6667, 0.1253], ["N", 0.8333, 1.0, 0.1253], ["N", 0.6667, 0.1667, 0.1253], ["N", 0.8333, 0.5, 0.1253], ["N", 0.0, 0.8333, 0.1253], ["N", 1.0, 0.3333, 0.1253], ["Ga", 0.1667, 0.6667, 0.1674], ["Ga", 0.3333, 1.0, 0.1674], ["Ga", 0.1667, 0.1667, 0.1674], ["Ga", 0.3333, 0.5, 0.1674], ["Ga", 0.5, 0.8333, 0.1674], ["Ga", 0.5, 0.3333, 0.1674], ["Ga", 0.6667, 0.6667, 0.1674], ["Ga", 0.8333, 1.0, 0.1674], ["Ga", 0.6667, 0.1667, 0.1674], ["Ga", 0.8333, 0.5, 0.1674], ["Ga", 0.0, 0.8333, 0.1674], ["Ga", 1.0, 0.3333, 0.1674], ["N", 0.0, 0.5, 0.1811], ["N", 0.1667, 0.8333, 0.1811], ["N", 0.0, 0.0, 0.1811], ["N", 0.1667, 0.3333, 0.1811], ["N", 0.3333, 0.6667, 0.1811], ["N", 0.3333, 0.1667, 0.1811], ["N", 0.5, 0.5, 0.1811], ["N", 0.6667, 0.8333, 0.1811], ["N", 0.5, 0.0, 0.1811], ["N", 0.6667, 0.3333, 0.1811], ["N", 0.8333, 0.6667, 0.1811], ["N", 0.8333, 0.1667, 0.1811], ["Ga", 0.0, 0.5, 0.2232], ["Ga", 0.1667, 0.8333, 0.2232], ["Ga", 0.0, 0.0, 0.2232], ["Ga", 0.1667, 0.3333, 0.2232], ["Ga", 0.3333, 0.6667, 0.2232], ["Ga", 0.3333, 0.1667, 0.2232], ["Ga", 0.5, 0.5, 0.2232], ["Ga", 0.6667, 0.8333, 0.2232], ["Ga", 0.5, 0.0, 0.2232], ["Ga", 0.6667, 0.3333, 0.2232], ["Ga", 0.8333, 0.6667, 0.2232], ["Ga", 0.8333, 0.1667, 0.2232], ["N", 0.1667, 0.6667, 0.2369], ["N", 0.3333, 1.0, 0.2369], ["N", 0.1667, 0.1667, 0.2369], ["N", 0.3333, 0.5, 0.2369], ["N", 0.5, 0.8333, 0.2369], ["N", 0.5, 0.3333, 0.2369], ["N", 0.6667, 0.6667, 0.2369], ["N", 0.8333, 1.0, 0.2369], ["N", 0.6667, 0.1667, 0.2369], ["N", 0.8333, 0.5, 0.2369], ["N", 0.0, 0.8333, 0.2369], ["N", 1.0, 0.3333, 0.2369], ["H", 0.3333, 1.0, 0.2588], ["H", 0.1667, 0.1667, 0.2588], ["H", 0.3333, 0.5, 0.2588], ["H", 0.5, 0.8333, 0.2588], ["H", 0.6667, 0.6667, 0.2588], ["H", 0.6667, 0.1667, 0.2588], ["H", 0.8333, 0.5, 0.2588], ["H", 0.0, 0.8333, 0.2588], ["H", 1.0, 0.3333, 0.2588], ["O", 0.5582, 0.9934, 0.6377], ["O", 0.0869, 0.7008, 0.698], ["O", 0.9152, 0.3231, 0.8023], ["O", 0.7204, 0.6208, 0.7953], ["O", 0.1724, 0.65, 0.9162], ["Ga", 0.6723, 0.6657, 0.6609], ["O", 0.8471, 0.7538, 0.6841], ["O", 0.9617, 0.5175, 0.6434], ["O", 0.2011, 0.8184, 0.9632], ["O", 0.3599, 0.7316, 0.7223], ["O", 0.8483, 0.2105, 0.6426], ["Ga", 0.7734, 0.7455, 0.8683], ["O", 0.0251, 0.0617, 0.6429], ["O", 0.8747, 0.6801, 0.7431], ["Ga", 0.8243, 0.3575, 0.6644], ["O", 0.7527, 0.8551, 0.7315], ["Nb", 0.9623, 0.6765, 0.667], ["Ga", 0.7232, 0.25, 0.8163], ["Ga", 0.3219, 0.4752, 0.9411], ["O", 0.7952, 0.5893, 0.8581], ["Ga", 0.5224, 0.203, 0.7266], ["O", 0.7306, 0.8657, 0.7909], ["O", 0.6011, 0.7175, 0.8623], ["O", 0.4769, 0.4722, 0.9586], ["O", 0.4587, 0.7004, 0.7712], ["O", 0.488, 0.9637, 0.9602], ["O", 0.9714, 0.5812, 0.8171], ["O", 0.3868, 0.4085, 0.7921], ["Ga", 0.7956, 0.5496, 0.8192], ["Nb", 0.504, 0.8402, 0.6601], ["O", 0.3741, 0.6774, 0.641], ["O", 0.6608, 0.8105, 0.6418], ["Nb", 0.3092, 0.7959, 0.9365], ["Ga", 0.1577, 0.5081, 0.8927], ["O", 0.294, 0.2904, 0.9236], ["O", 0.8612, 0.7393, 0.9632], ["Nb", 0.8772, 0.3248, 0.9328], ["O", 0.0065, 0.9744, 0.7436], ["O", 0.2544, 0.1959, 0.7424], ["Ga", 0.076, 0.1546, 0.7613], ["O", 0.3631, 0.0364, 0.7113], ["O", 0.8051, 0.6439, 0.6387], ["O", 0.5249, 0.4898, 0.6432], ["Nb", 0.8645, 0.8753, 0.9385], ["Nb", 0.0744, 0.4863, 0.8199], ["O", 0.7063, 0.8783, 0.9572], ["O", 0.8812, 0.1479, 0.7493], ["O", 0.5194, 0.2544, 0.9041], ["O", 0.3349, 0.5392, 0.9023], ["O", 0.3682, 0.5004, 0.7317], ["Nb", 0.5811, 0.8927, 0.7886], ["Ga", 0.1794, 0.0955, 0.665], ["Ga", 0.6409, 0.9953, 0.938], ["Ga", 0.506, 0.3272, 0.6594], ["O", 0.708, 0.144, 0.9117], ["Nb", 0.081, 0.9833, 0.8294], ["O", 0.354, 0.1475, 0.9625], ["O", 0.9202, 0.8976, 0.851], ["O", 0.805, 0.1592, 0.96], ["Ga", 0.8699, 0.4831, 0.8722], ["O", 0.5963, 0.9493, 0.7498], ["O", 0.2023, 0.1565, 0.8463], ["Ga", 0.9127, 0.9135, 0.7062], ["O", 0.9565, 0.4512, 0.9623], ["O", 0.598, 0.8975, 0.6966], ["Ga", 0.807, 0.499, 0.7296], ["O", 0.1305, 0.3446, 0.7602], ["O", 0.1596, 0.3349, 0.9617], ["O", 0.3422, 0.7408, 0.8641], ["Ga", 0.9597, 0.3361, 0.762], ["Ga", 0.6205, 0.1922, 0.8839], ["Ga", 0.3102, 0.5085, 0.7707], ["O", 0.3077, 0.924, 0.9059], ["O", 0.3359, 0.6448, 0.9594], ["Nb", 0.3331, 0.9631, 0.7811], ["O", 0.8227, 0.4256, 0.9088], ["Nb", 0.0144, 0.237, 0.6674], ["O", 0.9583, 0.0485, 0.9173], ["O", 0.7515, 0.3031, 0.8554], ["O", 0.207, 0.8701, 0.7489], ["Nb", 0.7391, 0.0578, 0.7208], ["O", 0.6729, 0.1785, 0.7124], ["O", 0.4943, 0.0565, 0.8592], ["O", 0.6362, 0.3381, 0.9601], ["O", 0.5526, 0.6459, 0.6913], ["O", 0.6534, 0.3116, 0.6438], ["O", 0.1678, 0.8831, 0.8482], ["O", 0.0987, 0.804, 0.6419], ["O", 0.3453, 0.858, 0.6726], ["Nb", 0.5407, 0.7059, 0.7283], ["O", 0.6596, 0.0717, 0.8054], ["Nb", 0.275, 0.8235, 0.7094], ["O", 0.0832, 0.1377, 0.8001], ["Ga", 0.4727, 0.7134, 0.8858], ["O", 0.1772, 0.4037, 0.8358], ["O", 0.8837, 0.0603, 0.6935], ["Ga", 0.2358, 0.2917, 0.8191], ["O", 0.34, 0.1752, 0.643], ["O", 0.1829, 0.2455, 0.6872], ["O", 0.0487, 0.516, 0.8637], ["O", 0.9557, 0.335, 0.6886], ["O", 0.8113, 0.4902, 0.6888], ["Ga", 0.1136, 0.1768, 0.9373], ["Ga", 0.5734, 0.4548, 0.7774], ["O", 0.1033, 0.9644, 0.6933], ["Nb", 0.4689, 0.2941, 0.9391], ["O", 0.4658, 0.3068, 0.6977], ["Ga", 0.3275, 0.3374, 0.7146], ["O", 0.193, 0.5654, 0.7899], ["O", 0.0307, 0.3452, 0.9124], ["O", 0.6165, 0.6181, 0.7505], ["O", 0.1391, 0.3546, 0.6399], ["O", 0.4757, 0.1136, 0.7633], ["O", 0.6236, 0.3823, 0.7448], ["O", 0.0416, 0.0177, 0.9629], ["O", 0.5017, 0.8395, 0.9152], ["O", 0.9732, 0.855, 0.7954], ["Ga", 0.1924, 0.0169, 0.7294], ["O", 0.6614, 0.3715, 0.8054], ["Nb", 0.3248, 0.8993, 0.8672], ["Nb", 0.8306, 0.7828, 0.7681], ["O", 0.8045, 0.7622, 0.9069], ["O", 0.2549, 0.0385, 0.8021], ["O", 0.3945, 0.8654, 0.8038], ["O", 0.9265, 0.4547, 0.7448]]}, "definitions": "The barrier for holes is the channel's valence edge less the insulator's, and that for electrons is the insulator's conduction edge less the channel's. By our own rule, the glass's valence edge passes over one filled level for every 20 anions, which in oxides usually puts it 0.2 to 0.7 eV under the highest, and with nitrogen can put it further. Its conduction edge passes over up to as many empty levels that are spread over fewer than ten atoms.", "run_times": ["r²SCAN and HSE06 on the channel's crystal (4 atoms): 11 s on 16 vCPUs (Intel Xeon).", "melt, quench and vibrations of the glass with PET-MAD, 6 runs (110 atoms): 2,118 to 2,703 s each on 4 vCPUs (AMD EPYC).", "r²SCAN relaxation of the glass in the DFT code, 6 runs (110 atoms): 186 to 774 s each on 16 vCPUs (AMD EPYC, Intel Xeon).", "levels of the glass in the DFT code, once with HSE06 and twice with dielectric-dependent PBE0, 6 runs (110 atoms): 382 to 676 s each on 16 vCPUs (AMD EPYC, Intel Xeon).", "melt and quench of the insulator on the channel with PET-MAD, 10 runs (293 atoms): 808 to 1,729 s each on 16 vCPUs (AMD EPYC, Intel Xeon).", "r²SCAN relaxation of the stack in the DFT code, 10 runs (383 atoms): 372 to 898 s each on 16 vCPUs (AMD EPYC, Intel Xeon)."]}